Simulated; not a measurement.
{"formula": "ZnSe", "space_group": "F-43m", "property": "the gap in a hybrid made for molecules, with unscreened exchange at long range", "method": {"name": "a long-range corrected hybrid, starting from the crystal as relaxed in r²SCAN", "program": "dft", "settings": {"hybrid": "LC-wPBE"}, "run_in": "LC-ωPBE", "as_run": ["The DFT code calculated the crystal as relaxed in r²SCAN, with no atom moved, in LC-ωPBE, which has no exact exchange at short range and 100% at long range, on PBE."], "in_general": "CAM-B3LYP (Yanai et al., 2004) and LC-ωPBE (Vydrov and Scuseria, 2006) lack a crystal's screening. Spin–orbit coupling and zero-point motion are left out. Allowing for those, in our tests CAM-B3LYP's gaps were 1 to 3 eV too wide in semiconductors and main-group oxides, and LC-ωPBE's 4 to 5, reaching 5 and 7 with partly filled d shells. CAM-B3LYP was within about 1 eV in alkali halides and alkaline-earth fluorides. The DFT code gives the levels and the moments. Our own scripts find the band edges, taking levels between the k-mesh's points from a like hybrid of shorter range."}, "notes": ["The DFT code calculated the crystal as relaxed in r²SCAN, with no atom moved, in LC-ωPBE, which has no exact exchange at short range and 100% at long range, on PBE."], "structure": {"cell": {"a": 5.666}, "sites": [["Zn", "4a", 0, 0, 0], ["Se", "4c", 0.25, 0.25, 0.25]], "relaxed_in": "r²SCAN", "starting_structure": "a measured one from the Crystallography Open Database"}, "values": {"band_gap_by_LC-ωPBE_in_eV": 6.95}, "notes_on_the_results": {"notes": ["Band gap (LC-ωPBE): 6.95 eV, direct, at Γ. r²SCAN's own gap is 1.86 eV, and direct."]}, "run_times": {"this_calculation": ["LC-ωPBE single point (2 atoms, 6×6×6 k-mesh): 12 s on 16 vCPUs (Intel Xeon)."]}}